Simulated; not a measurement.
{"formula": "AgSbSBr2", "space_group": "Cmcm", "property": "Bader charges", "method": {"name": "r²SCAN+rVV10, with Bader's analysis of the density", "program": "our DFT code", "known_error": "In our tests on over 100 crystals, our DFT code's and VASP's mean charges of an element differed by 0.01 e in the median, and by about 0.3 e at most, in perchlorates, where our DFT code's match a calculation with all the electrons."}, "notes": ["A Bader charge is not an oxidation state: in a salt it's usually smaller, and in an alloy it also counts how the atoms share the space.", "Our own script averages the atoms' charges, and gives any maximum of the density on a bond between two like atoms of a non-metal or metalloid to those atoms.", "The values leave out spin–orbit coupling.", "The remaining notes are on the crystal's structure and ground state.", "r²SCAN+rVV10 puts Cu's and Ag's filled d levels too high, so such a compound's gap is typically 1 to 2 eV too narrow, and can close."], "structure": {"cell": {"a": 3.921, "b": 14.362, "c": 9.064}, "sites": [["Ag", "4a", 0, 0, 0], ["Sb", "4c", 0, 0.3072, 0.25], ["S", "4c", 0, 0.9232, 0.25], ["Br", "8f", 0, 0.35, 0.5586]], "relaxed_in": "r²SCAN+rVV10", "starting_structure": "a calculated one, made by putting other elements into a structure from the Materials Project or the Crystallography Open Database and relaxing it with the learned potential PET-OMat"}, "values": {"mean_charges_e": {"Ag": 0.51, "Sb": 1.32, "S": -0.76, "Br": -0.54}, "mean_basin_volumes_Å3": {"Ag": 19.8, "Sb": 22.1, "S": 24.8, "Br": 30.4}}, "ground_state": {"method": "r²SCAN+rVV10", "program": "our DFT code", "energy_above_hull_meV_per_atom": 28, "magnetic_order": "none"}, "run_times": {"this_property": ["Our DFT code, r²SCAN+rVV10 single point with Bader charges (10 atoms, 160 k-points): 44 s on 4 vCPUs (Intel Xeon)."]}}